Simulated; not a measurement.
{"formula": "Sr2RhIr3Ge4", "space_group": "P-4m2", "property": "relaxed structure and formation energy", "method": {"name": "r²SCAN", "program": "our DFT code", "known_error": "On alloys and other crystals with few anions or none in our tests, it missed measured formation enthalpies by 0.05 eV per atom and volumes by 1.5% on average. Its competing phases and elements may have used any of our builds. Put on one zero, their energies agreed within 0.13 meV per atom in nine of ten, but about one magnetic run in fifty ended in another state."}, "notes": ["A learned potential took the relaxation's first steps, and DFT finished it. No distortion of lower symmetry was looked for, except any that an order of spins or orbitals brings, so the crystal may be unstable against one.", "The values with spin–orbit coupling rest on a further run, with no atom moved. All the others leave it out. In our tests on six compounds, our DFT code and VASP differed by 0.01 eV per atom on average in the coupling's effect on the formation energy.", "The hull is built from a list of measured and predicted phases of these elements, in the same method. Most of those were relaxed by a learned potential and then loosely by DFT, which in a few left the potential's cell as it was.", "In our tests the cohesive energies of 22 transition metals missed by 0.4 eV per atom on average, and a compound carries its elements' errors in proportion.", "The states at the Fermi level are averaged over about 0.1 eV.", "A label such as Ir1 counts that element's sites, in the structure's order.", "The formation energy is relative to fcc Sr (ferromagnetic in r²SCAN, unlike the real metal; the moments lower that metal by about 8 meV per Sr atom), fcc Rh, fcc Ir and diamond Ge.", "Our list of phases has no other structure of this formula, so none was compared."], "values": {"formation_energy_eV_per_atom": -0.695, "energy_above_hull_meV_per_atom": 62, "cohesive_energy_eV_per_atom": 5.29, "band_gap_eV": 0.0, "states_at_fermi_level_per_eV_per_atom": 0.44, "unenhanced_sommerfeld_coefficient_mJ_per_K2_per_mol_of_atoms": 1.04, "density_g_per_cm3": 10.12, "volume_Å3_per_atom": 18.79, "magnetic_order": "none", "formation_energy_with_spin_orbit_eV_per_atom": -0.684, "band_gap_with_spin_orbit_eV": 0.0, "states_at_fermi_level_with_spin_orbit_per_eV_per_atom": 0.44, "dimensions_of_bonding": 3, "is_polar": false, "nearest_neighbours_Å": {"Ir–Ge": 2.5, "Rh–Ge": 2.5, "Sr–Ir": 3.29}, "neighbours": {"Sr": "6 Ir (4 at 3.29 and 2 at 3.34 Å), 8 Ge (4 at 3.30 and 4 at 3.32 Å) and 2 Rh at 3.34 Å [1 more Ge at 3.83 Å]", "Rh": "4 Ge at 2.50 Å, 4 Ir at 3.04 Å and 4 Sr at 3.34 Å", "Ir1": "4 Ge at 2.50 Å, 4 Rh at 3.04 Å and 4 Sr at 3.34 Å", "Ir2": "5 Ge (4 at 2.50 and 1 at 2.54 Å) and 4 Sr at 3.29 Å", "Ge1 and Ge2": "4 Ir at 2.50 Å, 4 Ge at 3.04 Å and 4 Sr at 3.32 Å", "Ge3": "2 Rh at 2.50 Å, 3 Ir (2 at 2.50 and 1 at 2.54 Å) and 4 Sr at 3.30 Å [1 more Sr at 3.83 Å]"}, "shortest_distances_of_other_pairs_Å": {"Ir–Ir": 3.97}, "lowest_mixture_of_other_formulas": [{"formula": "SrIr2Ge2", "space_group": "I4/mmm", "share_of_atoms": 0.5, "formation_energy_eV_per_atom": -0.721, "structure_is_from": "the Materials Project"}, {"formula": "SrRhIrGe2", "space_group": "I-4m2", "share_of_atoms": 0.5, "formation_energy_eV_per_atom": -0.792, "structure_is_from": "OQMD"}], "energy_above_that_mixture_meV_per_atom": 62}, "structure": {"cell": {"a": 4.294, "c": 10.189}, "sites": [["Sr", "2g", 0, 0.5, 0.2508], ["Rh", "1a", 0, 0, 0], ["Ir", "1b", 0.5, 0.5, 0], ["Ir", "2g", 0, 0.5, 0.6258], ["Ge", "1c", 0.5, 0.5, 0.5], ["Ge", "1d", 0, 0, 0.5], ["Ge", "2g", 0, 0.5, 0.8749]], "relaxed_in": "r²SCAN", "before_relaxation": {"source": "a calculated one from the Alexandria database", "space_group": "P-4m2", "cell": {"a": 4.342, "c": 10.222}, "sites": [["Sr", "2g", 0, 0.5, 0.2513], ["Rh", "1a", 0, 0, 0], ["Ir", "1b", 0.5, 0.5, 0], ["Ir", "2g", 0, 0.5, 0.6255], ["Ge", "1c", 0.5, 0.5, 0.5], ["Ge", "1d", 0, 0, 0.5], ["Ge", "2g", 0, 0.5, 0.8745]]}}, "notes_on_the_results": {"notes": ["No lower state came from starting with parallel or opposed spins."]}, "run_times": {"relaxation_and_ground_state": ["The learned potential PET-MAD, first guess at the structure, which DFT may not use (10 atoms): 10 s on 4 vCPUs (AMD EPYC).", "Our DFT code, r²SCAN single point, 8 runs (10 atoms): from 13 s (192 k-points, light settings) to 35 s (192 k-points, spin-polarised, light settings) on 4 vCPUs (AMD EPYC), summing to 3.0 min.", "Our DFT code, r²SCAN single point, 4 runs (20 atoms, spin-polarised, light settings): from 18 s (98 k-points) to 31 s (96 k-points) on 16 vCPUs (AMD EPYC), summing to 90 s.", "Our DFT code, r²SCAN relaxation (10 atoms, 196 k-points, 5 steps): 31 s on 4 vCPUs (AMD EPYC).", "Our DFT code, r²SCAN relaxation (10 atoms, 486 k-points, 4 steps): 15 s on 16 vCPUs (AMD EPYC).", "Our DFT code, r²SCAN single point with band energies (10 atoms, 256 k-points, bands at 126 k-points): 14 s on 16 vCPUs (AMD EPYC).", "Our DFT code, r²SCAN single point with density of states (10 atoms, 147 k-points, 1,176-point k-mesh for the density of states): 42 s on 4 vCPUs (AMD EPYC).", "Our DFT code, r²SCAN+SOC single point with density of states (10 atoms, 147 k-points, 1,176-point k-mesh for the density of states): 47 s on 16 vCPUs (AMD EPYC).", "Together these used 62 vCPU-minutes."]}}